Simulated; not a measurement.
{"formula": "Sr3MoO6", "space_group": "R-3", "property": "refractive index and optical absorption", "method": {"name": "r²SCAN by independent particles, moved to HSE06's gap, without excitons, local fields, phonons or spin–orbit coupling", "program": "dft", "known_error": "In our tests on 54 crystals with direct gaps over 1.2 eV, it missed the refractive index measured below the gap by 3% on average, while Abbe numbers were about a quarter too high, and absorption near the edge was often only half the measured."}, "notes": ["The onsets share the error of HSE06's gap. In our tests on 25 oxides of early transition metals to which it gave 2 to 4 eV, HSE06 missed the measured gap, mostly an edge of absorption, by 0.4 eV on average, and was usually too wide.", "Coordinates of k are in the reciprocal axes of the conventional cell.", "The remaining notes are on the crystal's structure and ground state.", "The gap in r²SCAN is typically 20 to 30% too narrow, by our tests."], "values": {"refractive_index_at_long_wavelengths": 2.01, "electronic_permittivity": 4.05, "refractive_index_at_589_nm": 2.09, "refractive_index_at_589_nm_by_polarisation": {"across c": 2.1, "along c": 2.07}, "birefringence_at_long_wavelengths": 0.027, "birefringence_at_589_nm": 0.03, "abbe_number": 18, "onset_of_direct_absorption_at_1_per_μm_eV": 4.09, "onset_above_band_gap_eV": 0.17, "onset_of_direct_absorption_at_10_per_μm_eV": 4.42, "direct_absorption_at_589_nm_per_μm": 0, "efficiency_of_an_ideal_solar_cell_0.5_μm_thick_by_direct_absorption_percent": 0.0}, "structure": {"cell": {"a": 9.817, "c": 11.451}, "sites": [["Sr", "18f", 0.0411, 0.2698, 0.2052], ["Mo", "3a", 0, 0, 0], ["Mo", "3b", 0, 0, 0.5], ["O", "18f", 0.0259, 0.1709, 0.9014], ["O", "18f", 0.0255, 0.1763, 0.4069]], "relaxed_in": "r²SCAN", "starting_structure": "a calculated one from the Alexandria database"}, "ground_state": {"method": "r²SCAN", "program": "dft", "energy_above_hull_meV_per_atom": 27, "magnetic_order": "none"}, "notes_on_the_results": {"notes": ["Every transition is moved up by 1.02 eV, which makes the least direct gap 3.93 eV, as in HSE06. That is also its band gap.", "The transition across r²SCAN's least direct gap, at the zone-boundary point k = (0.5, 0.5, 0), is forbidden or nearly so: its Kane energy 2|p|²/m is under 0.01 eV. The first transition at that point whose mean Kane energy is 1 eV or more lies 0.87 eV higher.", "The polarisations' onsets lie close together: their spread, from where one reaches 1 per μm to where all do, is 0.01 eV.", "Up to 11 eV, the mean ε₂, smoothed, has 5 peaks, of which the lowest in energy and the most prominent are 8.9 at 5.0 eV, 3.6 at 6.2 eV, 4.8 at 9.2 eV and 4.3 at 10.6 eV.", "The remaining notes are on the crystal's structure and ground state.", "The crystal lies 27 meV per atom above another structure of this formula, one built by analogy with a form of Sr₃WO₆, in space group P1."]}, "run_times": {"this_property": ["HSE06 single point with band energies (20 atoms, 32 k-points, bands at 1 k-point): 23 s on 16 vCPUs (AMD EPYC).", "r²SCAN single point with independent-particle optics, 2 runs (20 atoms, 54 k-points): 20 s (1 k-point for the optics, 74 empty bands) and 7.9 min (106 empty bands) on 4 vCPUs (AMD EPYC).", "Together these used 39 vCPU-minutes."]}}